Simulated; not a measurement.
{"formula": "La6In2Ga", "space_group": "P-62m", "property": "orbital make-up of the electronic states", "method": {"name": "r²SCAN, with Löwdin's projections of the states", "program": "our DFT code", "known_error": "In our tests on 61 crystals, our DFT code and VASP agreed within 0.05 eV on a centre and 1 point on a share nine times in ten, but another choice of orbitals often changes a share by 10 to 60% of itself, and typically moves a centre by 0.1 eV, or by 0.3 for an early metal's d and 0.7 for a metal's p."}, "notes": ["Our DFT code projects the states on free atoms' orbitals, made orthogonal by Löwdin's method, and our own script averages over energy, so counts and shares are approximate.", "A shell's centre is the mean energy of the middle 80% of its filled states, over all its element's atoms, and its marks are the means around their 10% and 90% points. Its count includes its share of the bonds, so a formally empty shell has one too.", "Energies are from the Fermi level, and states are counted down to −12 eV, or −17 for La 5d, In 5s, In 5p, Ga 4s and Ga 4p. A shell may have gaps between its marks, so its centre is a mean and needn't be a level. Weight in a distant band can pull a mark far out, and the centre too.", "Densities of states are of both spins, and are converged to about 5%, except beside narrow peaks and in dips. Those at the Fermi level are averaged over about 0.1 eV, so beside a steep edge they take in its tail.", "The rest of the states lies in shells that aren't named, such as most elements' outer s, or in no orbital, as between the atoms. Most metals' empty p shells aren't projected on, so their neighbours' counts and shares take in part of that weight.", "The d shell of La is wide enough to take in part of the neighbours' states, so its weight in the filled states and at the Fermi level can be too high.", "The f shell of La is empty in the free atom, so its count is mixed in from other states, and its weight in the filled states and at the Fermi level depends much on the projection.", "These states are calculated without spin–orbit coupling, which would split In 5p.", "The remaining notes are on the crystal's structure and ground state.", "r²SCAN can give a metal moments that are too large, or that the real one lacks, and can choose the wrong order."], "caution": "The crystal's structure or ground state is in some doubt; see the notes after the results.", "values": {"filled_shells": {"La 5d": {"electrons_per_atom": 2.1, "centre_eV": -1.13, "lower_mark_eV": -4.0, "upper_mark_eV": -0.2}, "La 4f": {"electrons_per_atom": 0.1, "centre_eV": -0.7, "lower_mark_eV": -2.5, "upper_mark_eV": -0.1}, "In 5s": {"electrons_per_atom": 1.2, "centre_eV": -5.12, "lower_mark_eV": -5.5, "upper_mark_eV": -4.3}, "In 5p": {"electrons_per_atom": 2.2, "centre_eV": -1.05, "lower_mark_eV": -2.1, "upper_mark_eV": -0.3}, "Ga 4s": {"electrons_per_atom": 1.2, "centre_eV": -5.71, "lower_mark_eV": -6.0, "upper_mark_eV": -5.1}, "Ga 4p": {"electrons_per_atom": 2.2, "centre_eV": -1.16, "lower_mark_eV": -2.1, "upper_mark_eV": -0.4}}, "states_at_the_fermi_level_per_eV_per_atom": 0.79, "mean_states_per_eV_per_atom_in_ranges_from_the_fermi_level": {"−1.5 to 0 eV": 1.15, "−0.3 to 0 eV": 0.9, "0 to 0.3 eV": 0.81, "0 to 1.5 eV": 1.21}, "shares_at_the_fermi_level_percent": {"La 5d": 68, "In 5p": 11, "La 4f": 7, "Ga 4p": 5, "In 5s": 1, "Ga 4s": 1, "the rest": 8}, "states_at_the_fermi_level_per_eV_per_atom_of_its_element": {"La 5d": 0.8, "La 4f": 0.078, "In 5s": 0.031, "In 5p": 0.4, "Ga 4s": 0.038, "Ga 4p": 0.34}}, "structure": {"cell": {"a": 8.611, "c": 4.674}, "sites": [["La", "3f", 0.2507, 0, 0], ["La", "3g", 0.5936, 0, 0.5], ["In", "2c", "1/3", "2/3", 0], ["Ga", "1b", 0, 0, 0.5]], "relaxed_in": "r²SCAN", "starting_structure": "a calculated one from the Alexandria database"}, "ground_state": {"method": "r²SCAN", "program": "our DFT code", "energy_above_hull_meV_per_atom": 8, "magnetic_order": "ferromagnetic", "kind_of_order_is_decided_in_this_method": false}, "notes_on_the_results": {"notes": ["Within 1.5 eV of the Fermi level the density of states, per eV and atom and averaged over about 0.1 eV, is highest (1.89) at the upper end of that range. Within 1.5 eV of the Fermi level it is lowest (0.56) at −1.45 eV.", "The remaining notes are on the crystal's structure and ground state.", "The crystal's relaxation moved far from the starting structure.", "The magnetic order is undecided, since a rougher run with opposed spins, which are slight within the atomic spheres, ended near or below parallel spins and wasn't followed up."]}, "run_times": {"this_property": ["Our DFT code, r²SCAN single point with density of states (9 atoms, 200 k-points, 1,134-point k-mesh for the density of states, spin-polarised): 79 s on 16 vCPUs (AMD EPYC)."]}}